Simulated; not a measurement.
{"title": "Diffusion of Mg through ordered Ti₂CN, by Ti vacancies", "series": ["Guests in ordered Ti₂CN, on the Ti site", "Mg in conducting nitrides, on a metal's site"], "method": "Plane-wave PAW DFT in our DFT code, in a neutral periodic cell of the ideal crystal, of fixed size, at 0 K, with no zero-point energy or spin–orbit coupling. The learned potential PET-OMat-S 1.0 proposed starting structures, and gives none of the values. r²SCAN relaxed them with quicker settings: a 2×2×2 k-mesh, a smearing of 0.2 eV, coarser grids, larger cores for a host's late metals, and plane waves that fade out around 390 eV. r²SCAN's energies are single points at those structures, on a 6×6×6 mesh (interpolated from a coarser one) with that cutoff at 510 eV and a search for lower electronic and magnetic states, and are extrapolated from a smearing of 0.1 eV to none. PBEsol, RPBE and optB86b-vdW gave single points on the coarse mesh, with spin only where r²SCAN has moments and with those structures stretched to each one's own lattice, and take r²SCAN's correction for the mesh.", "search": "The potential found 28 forms and tried 105 paths between them. r²SCAN then made 18 relaxations, screened the saddles that could matter by single points, and made 19 climbing-image elastic bands, from bent starts. No saddle's vibrations were calculated. The search allows one vacancy, within 5.4 Å of the guest, and at most one host atom on a wrong site, so it leaves out clusters of vacancies. This is diffusion through the perfect lattice, while in a real film grain boundaries are often much faster.", "definitions": "The migration barrier is the highest saddle of the lowest path found on which the guest can travel without end, over the defect's lowest form. The pair has to travel as a whole, so the vacancy must also get round the guest, or leave it and come back. A binding energy is positive where the two attract. The activation energies are the highest saddle over the lone guest on its site, with and without the cost of making the vacancy, and hold at low temperature while few guests are paired. But where a vacancy costs less than the binding energy, most guests on these sites are paired in equilibrium, so the one with equilibrium vacancies counts from the pair, and equals the migration barrier. Clusters aren't allowed for. A guest that prefers another sort of site has to pay that difference too. A removed host atom joins its own pure element (hexagonal close-packed Ti; diamond; N₂ gas), so energies for different sites aren't for one equilibrium. A relaxation volume is by how much the defect would swell the crystal at a fixed shape (which the bulk modulus also assumes), and directions are on the conventional cell's three axes.", "known_errors": "Against measurements, the main method's activation energies with equilibrium vacancies, taken at a pure element's chemical potential or midway between the two and not at these records' narrower limits, were 51% off on average (2.25 eV, and at worst 101% too high, for Mo in MoSi₂) for 10 cases in TiC, ZrC, NbC, NiAl, MoSi₂, TiSi₂, CoSi₂ and TiN, and 9 were too high. That misses our mark for the values. The other functionals erred alike. The cell's size and the search's limits explain a part. The rest, which wasn't tested, is probably that real samples are off stoichiometry, and diffuse by clusters of defects or along boundaries. So diffusion in a real film may be many decades faster. The barrier wasn't checked apart from the other terms. In tests, a final mesh 1.6 times as dense moved 9 barriers by 0.01 eV on average (0.4% of their size, and 0.03 eV at most), and 21 vacancies' formation energies by 0.03 eV on average (1.4% of their size, and 0.13 eV at most). Cells of twice the size moved 14 barriers by 0.09 eV on average (3.0% of their size, and 0.39 eV at most), and 12 vacancies' formation energies by 0.07 eV on average (2.3% of their size, and 0.29 eV at most). VASP in our DFT code's place moved 7 barriers by 0.01 eV on average (0.3% of their size, and 0.02 eV at most), and 4 vacancies' formation energies by 0.01 eV on average (0.3% of their size, and 0.02 eV at most). The search can miss a lower path or form. Of 53 routes that a test searched again, twice as hard and with other potentials, 4 ended with a saddle or a resting form over 0.1 eV lower, and 2 with one that much higher, by up to 23% of the barrier. Binding energies are less sure in proportion. The denser mesh moved 7 of them by 0.03 eV on average (9% of their size, and 0.06 eV at most), and the larger cells moved 10 by 0.04 eV (10%, and 0.14 eV at most).", "host": {"name": "ordered Ti₂CN", "structure": "rock salt with C and N in the γ-LiFeO₂ order, as a model of the random alloy", "space_group": "I4_1/amd (141)", "r²SCAN lattice constants, Å": [4.272, 4.272, 8.582], "r²SCAN bulk modulus, GPa": 280, "supercell": "128 sites, at least 12.08 Å from their images", "formation energy, eV per atom": {"r²SCAN": -1.54, "PBEsol": -1.47, "RPBE": -1.24, "optB86b-vdW": -1.49}, "r²SCAN mean Bader charges, e": {"Ti": 1.83, "C": -1.9, "N": -1.76}}, "values": {"migration barrier, eV": {"r²SCAN": 4.34, "PBEsol": 4.51, "RPBE": 4.07, "optB86b-vdW": 4.38}, "vacancy's formation energy, eV": {"against pure Ti": {"r²SCAN": 5.65, "PBEsol": 6.03, "RPBE": 5.2, "optB86b-vdW": 5.8}}, "activation energy with equilibrium vacancies, eV": {"against pure Ti": {"r²SCAN": 10.05, "PBEsol": 10.6, "RPBE": 9.33, "optB86b-vdW": 10.23}}, "binding energy of the lowest pair, eV": {"r²SCAN": -0.06, "PBEsol": -0.06, "RPBE": -0.06, "optB86b-vdW": -0.06}, "activation energy at a fixed concentration of vacancies, eV": {"r²SCAN": 4.4, "PBEsol": 4.57, "RPBE": 4.13, "optB86b-vdW": 4.44}, "r²SCAN binding energy of a pair 5.25 Å apart, partly with the quicker settings, eV": -0.04, "the path's highest hop that moves the guest": {"in which": "the guest moves 2.95 Å", "its top over the lowest pair, eV": {"r²SCAN": 3.44, "PBEsol": 3.45, "RPBE": 3.14, "optB86b-vdW": 3.38}}, "directions": "That barrier is for travel in all three dimensions.", "agreement": "r²SCAN, PBEsol, RPBE and optB86b-vdW put the migration barrier from 4.07 to 4.51 eV, a spread of 10% of r²SCAN's value."}, "rates": {"about": "Each is log₁₀ of a rate in s⁻¹, as ν exp(−E/kT) with that functional's energy. ν is 7 THz, the frequency in a sine-shaped well of the limiting hop's r²SCAN height, length and mass. That leaves out the entropy and the number of equivalent hops, which can add two or more decades, and an error of 0.1 eV is 0.75 decades at 400 °C.", "one pair's passages over the highest saddle": {"100 °C": {"r²SCAN": -45.8, "PBEsol": -48.1, "RPBE": -42.1, "optB86b-vdW": -46.3}, "400 °C": {"r²SCAN": -19.7, "PBEsol": -20.9, "RPBE": -17.6, "optB86b-vdW": -19.9}, "800 °C": {"r²SCAN": -7.6, "PBEsol": -8.3, "RPBE": -6.3, "optB86b-vdW": -7.7}}}, "the lowest form, in r²SCAN": {"form": "The guest is on a site of Ti, 0.05 Å from its centre. Empty site: Ti (5.2 Å from the guest).", "guest's nearest atoms' distances, Å": {"N": [2.15, 2.19, 2.19], "C": [2.18, 2.19, 2.23]}, "guest's Bader charge, e": 1.71, "guest's Bader volume, Å³": 4.4, "guest's moment, μB": 0.0, "relaxation volume, Å³": -0.5, "atoms around the guest (x y z from it, Å)": "N -0.01 -0.01 -2.15; C -0.01 2.18 0.03; N 2.19 0.00 0.01; C -0.01 -2.19 0.03; N -2.19 0.00 0.02; C -0.01 0.00 2.23; Ti -0.03 2.14 -2.10; Ti -0.01 -2.14 -2.09; Ti 2.13 -2.13 0.01; Ti -0.01 2.13 2.13; Ti -2.13 0.00 -2.13; Ti -2.14 2.13 0.01; Ti -0.01 -2.13 2.14; Ti -2.14 -2.14 0.01; Ti 2.16 2.13 -0.03; Ti 2.18 0.03 -2.12; Ti 2.12 0.01 2.18; Ti -2.13 0.01 2.19"}, "the highest saddle, in r²SCAN": {"on a hop in which": "an atom of Ti moves 2.89 Å", "that atom's nearest atoms' distances, Å": {"N": [1.87, 2.19], "C": [1.88, 2.15]}, "guest's nearest atoms' distances, Å": {"N": [2.07, 2.1, 2.24], "C": [2.11, 2.28, 2.34], "Ti": [2.48]}, "guest's Bader charge, e": 1.69, "guest's Bader volume, Å³": 4.3, "guest's moment, μB": 0.0, "relaxation volume, Å³": 5.8, "atoms around the guest (x y z from it, Å)": "N -0.12 0.11 -2.07; N 2.09 0.11 0.13; C -0.12 -2.10 0.13; N -2.22 0.13 0.25; C -0.22 0.18 2.26; C 0.06 2.34 -0.07; Ti -1.18 1.80 1.23; Ti 2.02 0.11 -2.04; Ti -0.12 -2.06 -2.00; Ti 2.02 -2.05 0.12; Ti -2.23 0.17 -1.99; Ti 1.96 0.20 2.27; Ti -2.24 -2.02 0.13; Ti -0.11 -2.02 2.25; Ti -0.14 2.26 -2.02; Ti 2.04 2.26 0.14; Ti -2.37 -0.06 2.41; C 2.01 -2.04 -2.01"}, "path": {"about": "Energies here are r²SCAN's with the quicker settings, over form A, which is the lowest with the final ones. These hops can be repeated without end, and each round advances the guest by 2.15 Å along [0 0 1] on average.", "forms": {"A": {"energy, eV": 0.0, "form": "The guest is on a site of Ti, 0.05 Å from its centre. Empty site: Ti (5.2 Å from the guest)."}, "B": {"energy, eV": -0.01, "form": "The guest is on a site of Ti, 0.05 Å from its centre. Empty site: Ti (5.2 Å from the guest)."}, "C": {"energy, eV": 0.21, "form": "The guest is on a site of Ti, 0.09 Å from its centre. Empty site: Ti (2.9 Å from the guest)."}, "D": {"energy, eV": 0.23, "form": "The guest is on a site of Ti, 0.04 Å from its centre. Empty site: Ti (3.0 Å from the guest)."}}, "hops": [{"from": "B", "to": "C", "in which": "an atom of Ti moves 2.91 Å", "top, eV": 3.93}, {"from": "C", "to": "D", "in which": "an atom of Ti moves 2.89 Å", "top, eV": 4.31}, {"from": "D", "to": "D", "in which": "the guest moves 2.95 Å", "top, eV": 3.44}, {"from": "D", "to": "C", "in which": "an atom of Ti moves 2.89 Å", "top, eV": 4.31}, {"from": "C", "to": "C", "in which": "the guest moves 2.87 Å", "top, eV": 2.87}, {"from": "C", "to": "B", "in which": "an atom of Ti moves 2.91 Å", "top, eV": 3.93}]}, "run_times": ["r²SCAN relaxation of the perfect supercell, in our DFT code (128 atoms): 63 s on 16 vCPUs (AMD EPYC).", "r²SCAN single points at the full cutoff, on the fine mesh with a search for lower electronic states, and on the coarse mesh, in our DFT code, 2 runs (127 to 128 atoms): 909 to 1,407 s each on 16 vCPUs (AMD EPYC).", "single points in PBEsol, RPBE, optB86b-vdW, in our DFT code, 2 runs (127 to 128 atoms): 143 to 156 s each on 8 vCPUs (AMD EPYC).", "relaxations of a reference crystal or molecule in each functional, in our DFT code, 10 runs (2 to 8 atoms): 5 to 119 s each on 8 vCPUs (AMD EPYC).", "a search for forms and paths with the learned potential PET-OMat-S 1.0, which only proposes structures (127 atoms): 1,185 s on 8 vCPUs (AMD EPYC).", "a stretch of the search for the lowest path, which is many r²SCAN relaxations and elastic bands, in our DFT code (127 atoms): 344 s on one H100.", "r²SCAN single points at the full cutoff, on the fine mesh with a search for lower electronic states, and on the coarse mesh, in our DFT code, 7 runs (127 to 128 atoms): 39 to 45 s each on one H100.", "single points in PBEsol, RPBE, optB86b-vdW, in our DFT code, 2 runs (127 to 128 atoms): 13 to 33 s each on one H100.", "a search for single sites' forms with the learned potential PET-OMat-S 1.0, which only proposes structures, 2 runs (127 to 128 atoms): 50 to 212 s each on 4 vCPUs (AMD EPYC, Intel Xeon).", "r²SCAN relaxations of one site, in our DFT code, 2 runs (127 to 128 atoms): 98 to 420 s each on 8 vCPUs (AMD EPYC, AMD EPYC 9755)."]}